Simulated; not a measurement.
{"formula": "CaScCu2Ga2", "space_group": "P-3m1", "property": "optical response and colour of a metal", "method": {"name": "r²SCAN", "program": "dft", "known_error": "In our tests on 21 metals, its reflectance near 633 nm missed the measured one by 4 percentage points in the median, but by 19 to 28 in copper, TiN and AuAl₂, and in an earlier test by 38 in VN."}, "notes": ["The spectrum is that of independent particles, without local fields or spin–orbit coupling. The free electrons' damping isn't calculated, but taken as 0.1 eV. The transitions between bands are smeared by 0.1 eV, and their lifetimes, which would smooth peaks and dips, are left out.", "A reflectance is a flat surface's at normal incidence, and the colour is that of its mirror reflection in daylight. They and ε are means over polarisations. The film is free-standing and has that mean ε, and the sunlight is AM1.5G. The sphere is far smaller than the wavelength, and a value for a range is a mean over photon energy. The dip is the lowest clear local minimum from 390 to 750 nm, and its place is only rough.", "r²SCAN puts the filled d bands of Cu too high, so any transitions from them begin too low, in a true metal by some tenths of an eV.", "The lowest plasmon is taken as the first energy at which ε₁ rises through zero with an ε₂ under 2, or under 5 if that zero is sharp. The strongest peak of energy loss can lie far higher. Over 8 eV ε₁ often grazes zero, so the plasmon can be many eV wide, and another zero could have counted. Its energy hasn't been tested against measurement."], "structure": {"cell": {"a": 4.301, "c": 6.926}, "sites": [["Ca", "1a", 0, 0, 0], ["Sc", "1b", 0, 0, 0.5], ["Cu", "2d", "1/3", "2/3", 0.3081], ["Ga", "2d", "1/3", "2/3", 0.7011]], "relaxed_in": "r²SCAN", "starting_structure": "a calculated one from the Alexandria database"}, "values": {"unscreened_plasma_energy_of_free_electrons_eV": 4.43, "least_unscreened_plasma_energy_over_polarisations_eV": 3.7, "polarisation_of_plasmon_and_onset": "across c", "lowest_plasmon_eV": 13.17, "interband_onset_eV": null, "reflectance_percent": {"450 nm": 45, "550 nm": 51, "633 nm": 52, "650 nm": 52}, "permittivity_at_633_nm": {"ε1": 1.7, "ε2": 16}, "dip_in_reflectance": {"wavelength_nm": 480, "reflectance_percent": 43}, "interband_ε2": {"0.5 eV": 24, "0.75 eV": 25, "1 eV": 12, "1.25 eV": 11, "1.5 eV": 19, "2 eV": 16, "3 eV": 11, "5 eV": 7.5}, "colour_CIELAB": {"L*": 76, "a*": 1, "b*": 6, "C*": 6}, "sunlight_absorbed_by_an_opaque_piece_percent": 47, "daylight_through_a_10_nm_film_percent": 29, "width_of_hyperbolic_range_eV": 0.02, "absorption_of_a_small_sphere_in_water_um2_per_um3": {"400 to 700 nm": 19, "700 to 1350 nm": 6.3}, "mean_interband_ε2_from_800_to_2500_nm": 17}, "ground_state": {"method": "r²SCAN", "program": "dft", "energy_above_hull_meV_per_atom": 0, "magnetic_order": "none"}, "notes_on_the_results": {"notes": ["The free electrons' plasma energy is 4.43 eV (4.8 across c and 3.7 along c). The plasmon is given for light polarised across c, where the crystal conducts best. That polarisation's ε₁ first rises through zero at 1.34 eV, but with an ε₂ of 15 that is too damped to count as a plasmon. The lowest zero that is sharp, or has little loss, is the plasmon at 13.17 eV. By axis, the lowest plasmons are: none under 8 eV (a zero at 1.34 eV is too damped) across c and 6.90 eV (a zero at 0.83 eV is too damped) along c.", "Up to 8 eV, the mean ε₂ of the transitions between bands has local peaks of 26 at 0.6 eV, 23 at 1.6 eV and 8.9 at 4.7 eV. For light polarised across c, the ε₂ of the transitions between bands is already over 1 at 0.3 eV, the lowest energy that is looked at, so no onset is given. A clear window, in which it stays under 1 just above the plasmon, is looked for only where the plasmon lies under 5 eV.", "At 633 nm, by axis, ε is −3.2 + 13i across c and 12 + 22i along c. Depending on the polarisation, it reflects 52% across c and 50% along c, a contrast of 2 points.", "Between 0.5 and 5 eV, a small sphere of it in water absorbs with its most prominent peak at 3.62 eV, where its cross-section for each volume is 51 μm² per μm³ and ε is −1.1 + 4.4i for the polarisation that absorbs most. By 5 eV that cross-section has risen further, to 64. The sphere's plasmon needs ε₁ near −3.5 and a small ε₂.", "From 2.45 eV to 3.24 eV, ε₁ is negative for one polarisation and positive for another, and that is the widest of several such stretches. But to count as hyperbolic it has to be larger in size than ε₂ in both, and no such range is 0.05 eV wide. Within that stretch it comes nearest at 2.72 eV, where ε is 3.4 + 9.4i across c and −7.5 + 15i along c."]}, "run_times": {"this_property": ["r²SCAN single point with independent-particle optics (6 atoms, 700 k-points, 87 bands, k·p interpolation between the k-points): 56 s on 4 vCPUs (AMD EPYC)."]}}